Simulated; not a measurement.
{"material": "monolayer α-In₂Se₃ (tetrahedral In down) on Y(0001)", "family": "contacts to monolayer semiconductors", "design": {"channel": "tetra-down-In2Se3", "contact": "Y", "face": null}, "system": "monolayer α-In₂Se₃ (tetrahedral In down) on Y(0001)", "channel": "α-In₂Se₃ (tetrahedral In down)", "contact": "Y", "contact_structure": "hcp", "contact_face": "(0001)", "method": "One unstrained sheet on a slab of the contact, relaxed in r²SCAN+rVV10 by our DFT code, with 0.1 eV of Gaussian smearing, from a structure that the learned potential PET-MAD had chosen and relaxed. The free sheet's HSE06 band edges, with spin–orbit shifts from r²SCAN in VASP, are placed by the electrostatic potential at the sheet's innermost atoms. The values are the cells' weighted mean.", "check_against_measurements": {"summary": "Against published spectra of 18 monolayers on clean conductors (such as those of Bruix et al.), hole barriers were 0.20 eV off (root mean square, and 0.64 at worst), and the change from one channel to another 0.13 eV off, while three monolayer transistors' electron barriers (Xing et al. and Liu et al.) were 0.16 to 0.63 eV under the calculated ones. The change from one contact to another is much less sure: in those spectra it was 0.23 eV off, no better than predicting no change (0.20), and in devices, mostly of thicker flakes that were calculated as one sheet, it was 0.34 eV off against 0.42, a gain that rests on one laboratory's series, with only 5 of 14 large calculated changes measured at half their size or more. One more measured contact gave no result, as its relaxation didn't settle. A later comparison, with one spectrum each of MoSSe, WSSe, PtTe₂, phosphorene, arsenene and PbI₂ (such as that of Sakano et al.), was worse: their hole barriers were 0.38 eV off (0.73 for phosphorene), and a change of channel 0.41 eV, against 0.73 for predicting none. Beyond those, only the dichalcogenides of Mo and W, PtSe₂, InSe and GaSe were compared. The other properties, the metallic compounds and most of the other contacts weren't.", "properties": {"electron barrier": {"bar": "missed, with an error of 0.23 eV in a change of contact in spectra, against 0.20 for predicting no change, though it met the bar in devices and, over all the spectra, for a change of channel", "least_change_taken_as_resolved": "0.45 eV"}, "hole barrier": {"bar": "missed, with an error of 0.23 eV in a change of contact in spectra, against 0.20 for predicting no change, though it met the bar in devices and, over all the spectra, for a change of channel", "least_change_taken_as_resolved": "0.45 eV"}}, "failed": {"a barrier's change between two contacts, against spectra": "an error in a change of 0.23 eV, against a bar of 0.40 and 0.20 for predicting no change, though it beat that against devices"}}, "limits": "This is an ideal, clean and static contact to an undoped sheet, unlike a metal that is evaporated straight onto one. The free sheet's edges are moved rigidly, which leaves out the contact's screening of the gap and the mixing of their states. Barriers read from transistors can be far lower. Only pure Fe, Co and Ni have spin, and no charge density wave is looked for, though a contact's free top layer can relax into one. The sheet can shift one thin slab's work function by up to about 0.3 eV.", "notes": ["its edges are moved with the potential at its middle, so once carriers enter a band that lies on one side, the barriers can be off by about 0.3 eV"], "caution": "Some of these results are doubtful; see the notes after them.", "definitions": "The electron barrier is the sheet's conduction edge less the Fermi level, and the hole barrier the Fermi level less its valence edge. The spacing is between the two facing planes of atoms. The work of separation parts the two without letting either relax.", "free_sheet": {"structure": "α", "lattice_A": [4.028, 4.028], "ionisation_energy_eV": 5.498, "electron_affinity_eV": 3.96}, "values": {"electron_barrier_eV": 0.334, "hole_barrier_eV": 1.204, "work_function_of_slab_underside_eV": 3.38, "vacuum_level_change_on_adding_sheet_eV": 1.837, "rigid_work_of_separation_J_per_m2": 5.562, "spacing_between_outer_planes_A": 1.92}, "cells": [{"contact_thickness": "4 planes", "contact_strains": [-0.0103, -0.0103], "area_A2": 182.65, "weight": 0.5, "values": {"electron_barrier_eV": 0.277, "hole_barrier_eV": 1.261, "work_function_of_slab_underside_eV": 3.383, "vacuum_level_change_on_adding_sheet_eV": 1.74, "rigid_work_of_separation_J_per_m2": 5.592, "spacing_between_outer_planes_A": 1.913}, "largest_force_eV_per_A": 0.039, "structure_from_learned_potential": {"cell_A": [[-4.028, 13.953, 0.0], [-10.07, -10.465, 0.0], [0.0, 0.0, 33.18]], "symbols": ["Se", "In", "Se", "In", "Se", "Se", "In", "Se", "In", "Se", "Se", "In", "Se", "In", "Se", "Se", "In", "Se", "In", "Se", "Se", "In", "Se", "In", "Se", "Se", "In", "Se", "In", "Se", "Se", "In", "Se", "In", "Se", "Se", "In", "Se", "In", "Se", "Se", "In", "Se", "In", "Se", "Se", "In", "Se", "In", "Se", "Se", "In", "Se", "In", "Se", "Se", "In", "Se", "In", "Se", "Se", "In", "Se", "In", "Se", "Y", "Y", "Y", "Y", "Y", "Y", "Y", "Y", "Y", "Y", "Y", "Y", "Y", "Y", "Y", "Y", "Y", "Y", "Y", "Y", "Y", "Y", "Y", "Y", "Y", "Y", "Y", "Y", "Y", "Y", "Y", "Y", "Y", "Y", "Y", "Y", "Y", "Y", "Y", "Y", "Y", "Y", "Y", "Y", "Y", "Y", "Y", "Y", "Y", "Y", "Y", "Y", "Y", "Y", "Y", "Y", "Y", "Y", "Y", "Y", "Y", "Y", "Y", "Y"], "positions_A": [[-19.897, -5.63, 17.518], [-18.391, -4.096, 20.266], [-20.556, -2.791, 21.285], [-17.975, -4.366, 24.423], [-20.096, -5.409, 25.667], [-21.104, -1.917, 17.386], [-20.586, -0.638, 19.742], [-22.148, 0.441, 21.558], [-20.15, -0.813, 23.288], [-22.24, -1.878, 24.678], [-23.803, 0.69, 17.421], [-25.897, 3.065, 21.043], [-23.884, 4.403, 22.047], [-22.086, 3.089, 23.673], [-24.036, 1.658, 25.02], [-17.277, -1.117, 17.366], [-16.686, 1.476, 19.913], [-17.72, -0.318, 21.656], [-16.021, -0.772, 24.036], [-18.327, -1.851, 25.04], [-19.61, 1.526, 18.656], [-22.024, 2.824, 19.879], [-20.222, 3.986, 21.895], [-18.078, 2.93, 23.644], [-20.086, 1.528, 24.646], [-22.897, 4.429, 17.377], [-20.535, 6.535, 21.126], [-22.508, 7.954, 22.328], [-19.888, 6.347, 24.773], [-22.104, 5.139, 25.373], [-16.456, 2.789, 17.332], [-16.837, 5.908, 20.669], [-16.313, 3.446, 21.727], [-13.935, 2.72, 24.473], [-16.235, 1.625, 25.172], [-19.197, 5.497, 17.33], [-18.768, 7.523, 19.144], [-18.408, 7.277, 22.744], [-16.038, 6.417, 24.337], [-17.884, 4.875, 25.504], [-20.244, 9.199, 17.392], [-20.218, 11.84, 19.918], [-19.622, 10.694, 22.963], [-18.282, 9.936, 25.106], [-20.241, 8.557, 26.169], [-12.717, 1.827, 17.46], [-12.574, 5.737, 20.336], [-12.289, 3.957, 22.695], [-10.185, 2.796, 24.132], [-11.92, 1.784, 25.977], [-13.836, 5.669, 17.377], [-14.109, 9.032, 19.742], [-14.741, 7.037, 22.081], [-12.162, 5.968, 24.463], [-14.226, 5.109, 25.79], [-16.51, 8.293, 17.443], [-18.074, 9.689, 20.975], [-15.673, 10.827, 21.525], [-14.287, 9.85, 23.634], [-15.973, 8.821, 25.478], [-17.596, 12.118, 17.41], [-18.062, 14.074, 19.435], [-17.697, 14.219, 22.899], [-16.272, 13.369, 24.971], [-18.329, 12.296, 26.18], [-3.026, 10.451, 15.404], [-5.536, 7.84, 15.681], [-1.898, 7.013, 15.854], [-8.033, 5.23, 15.443], [-4.516, 4.288, 15.632], [-1.06, 3.522, 15.395], [-10.518, 2.609, 15.976], [-7.031, 1.71, 15.428], [-3.567, 0.848, 15.406], [-0.1, -0.028, 15.805], [-9.53, -0.88, 15.459], [-6.013, -1.822, 15.835], [-2.571, -2.682, 15.448], [-8.573, -4.312, 15.39], [-5.02, -5.243, 15.434], [-7.566, -7.765, 15.901], [-11.58, -1.453, 12.63], [-4.028, 6.395, 12.63], [-10.573, -4.942, 12.63], [-6.545, 3.779, 12.63], [-3.021, 2.907, 12.63], [-9.566, -8.43, 12.63], [-9.063, 1.163, 12.63], [-5.538, 0.291, 12.63], [-2.014, -0.581, 12.63], [-12.587, 2.035, 12.63], [-8.056, -2.326, 12.63], [-4.531, -3.198, 12.63], [-5.035, 9.883, 12.63], [-7.049, -5.814, 12.63], [-7.552, 7.267, 12.63], [-10.07, 4.651, 12.63], [-3.021, 10.465, 9.763], [-5.538, 7.848, 9.763], [-2.014, 6.976, 9.763], [-8.056, 5.232, 9.763], [-4.531, 4.36, 9.763], [-1.007, 3.488, 9.763], [-10.573, 2.616, 9.763], [-7.049, 1.744, 9.763], [-3.524, 0.872, 9.763], [0.0, 0.0, 9.763], [-9.566, -0.872, 9.763], [-6.042, -1.744, 9.763], [-2.517, -2.616, 9.763], [-8.559, -4.36, 9.763], [-5.035, -5.232, 9.763], [-7.552, -7.848, 9.763], [-11.58, -1.453, 7.0], [-4.028, 6.395, 7.0], [-10.573, -4.942, 7.0], [-6.545, 3.779, 7.0], [-3.021, 2.907, 7.0], [-9.566, -8.43, 7.0], [-9.063, 1.163, 7.0], [-5.538, 0.291, 7.0], [-2.014, -0.581, 7.0], [-12.587, 2.035, 7.0], [-8.056, -2.326, 7.0], [-4.531, -3.198, 7.0], [-5.035, 9.883, 7.0], [-7.049, -5.814, 7.0], [-7.552, 7.267, 7.0], [-10.07, 4.651, 7.0]]}, "structure_after_dft": {"cell_A": [[-4.028, 13.953, 0.0], [-10.07, -10.465, 0.0], [0.0, 0.0, 33.18]], "symbols": ["Se", "In", "Se", "In", "Se", "Se", "In", "Se", "In", "Se", "Se", "In", "Se", "In", "Se", "Se", "In", "Se", "In", "Se", "Se", "In", "Se", "In", "Se", "Se", "In", "Se", "In", "Se", "Se", "In", "Se", "In", "Se", "Se", "In", "Se", "In", "Se", "Se", "In", "Se", "In", "Se", "Se", "In", "Se", "In", "Se", "Se", "In", "Se", "In", "Se", "Se", "In", "Se", "In", "Se", "Se", "In", "Se", "In", "Se", "Y", "Y", "Y", "Y", "Y", "Y", "Y", "Y", "Y", "Y", "Y", "Y", "Y", "Y", "Y", "Y", "Y", "Y", "Y", "Y", "Y", "Y", "Y", "Y", "Y", "Y", "Y", "Y", "Y", "Y", "Y", "Y", "Y", "Y", "Y", "Y", "Y", "Y", "Y", "Y", "Y", "Y", "Y", "Y", "Y", "Y", "Y", "Y", "Y", "Y", "Y", "Y", "Y", "Y", "Y", "Y", "Y", "Y", "Y", "Y", "Y", "Y", "Y", "Y"], "positions_A": [[-19.855, -5.627, 17.697], [-18.75, -4.332, 20.19], [-20.932, -3.111, 21.221], [-18.459, -4.745, 24.211], [-20.577, -5.746, 25.477], [-21.026, -1.911, 17.478], [-20.408, -0.675, 19.845], [-22.353, 0.174, 21.449], [-20.776, -1.21, 23.314], [-22.744, -2.262, 24.767], [-23.818, 0.667, 17.51], [-26.275, 2.764, 20.954], [-24.27, 4.086, 21.991], [-22.563, 2.675, 23.59], [-24.51, 1.211, 24.9], [-17.332, -1.047, 17.4], [-17.171, 1.465, 19.743], [-18.164, -0.507, 21.312], [-16.348, -1.225, 24.23], [-18.79, -2.226, 24.858], [-19.76, 1.682, 18.641], [-22.308, 2.644, 19.863], [-20.614, 3.764, 21.947], [-18.58, 2.631, 23.593], [-20.55, 1.17, 24.601], [-22.858, 4.374, 17.406], [-20.817, 6.295, 21.025], [-22.919, 7.629, 22.08], [-20.394, 5.915, 24.679], [-22.61, 4.739, 25.297], [-16.427, 2.805, 17.352], [-17.137, 5.749, 20.832], [-16.715, 3.225, 21.751], [-14.397, 2.288, 24.389], [-16.726, 1.246, 25.085], [-19.212, 5.439, 17.337], [-18.893, 7.432, 19.244], [-18.794, 7.004, 22.843], [-16.569, 6.017, 24.511], [-18.436, 4.451, 25.577], [-20.304, 9.199, 17.418], [-20.649, 11.619, 19.853], [-20.03, 10.376, 22.868], [-18.792, 9.461, 25.006], [-20.813, 8.168, 26.029], [-12.763, 1.747, 17.579], [-13.048, 5.533, 20.395], [-12.755, 3.502, 22.598], [-10.675, 2.405, 24.079], [-12.383, 1.365, 25.917], [-13.798, 5.7, 17.352], [-14.076, 8.862, 19.741], [-15.074, 6.779, 22.337], [-12.7, 5.593, 24.307], [-14.666, 4.66, 25.756], [-16.538, 8.248, 17.508], [-18.418, 9.852, 20.711], [-15.947, 10.534, 21.434], [-14.871, 9.311, 23.667], [-16.494, 8.435, 25.619], [-17.632, 12.094, 17.475], [-18.497, 14.006, 19.45], [-18.181, 13.787, 22.846], [-16.707, 12.953, 24.891], [-18.705, 11.819, 26.194], [-3.024, 10.418, 15.466], [-5.582, 7.834, 15.722], [-1.921, 6.988, 15.97], [-8.064, 5.196, 15.475], [-4.559, 4.258, 15.694], [-1.077, 3.544, 15.423], [-10.539, 2.596, 16.212], [-7.046, 1.712, 15.414], [-3.545, 0.845, 15.394], [-0.06, -0.051, 15.874], [-9.548, -0.928, 15.48], [-6.022, -1.736, 15.807], [-2.554, -2.674, 15.429], [-8.528, -4.307, 15.46], [-5.046, -5.203, 15.41], [-7.487, -7.737, 15.973], [-11.58, -1.453, 12.659], [-4.028, 6.395, 12.659], [-10.573, -4.942, 12.659], [-6.545, 3.779, 12.659], [-3.021, 2.907, 12.659], [-9.566, -8.43, 12.659], [-9.063, 1.163, 12.659], [-5.538, 0.291, 12.659], [-2.014, -0.581, 12.659], [-12.587, 2.035, 12.659], [-8.056, -2.326, 12.659], [-4.531, -3.198, 12.659], [-5.035, 9.883, 12.659], [-7.049, -5.814, 12.659], [-7.552, 7.267, 12.659], [-10.07, 4.651, 12.659], [-3.021, 10.465, 9.803], [-5.538, 7.848, 9.803], [-2.014, 6.976, 9.803], [-8.056, 5.232, 9.803], [-4.531, 4.36, 9.803], [-1.007, 3.488, 9.803], [-10.573, 2.616, 9.803], [-7.049, 1.744, 9.803], [-3.524, 0.872, 9.803], [0.0, 0.0, 9.803], [-9.566, -0.872, 9.803], [-6.042, -1.744, 9.803], [-2.517, -2.616, 9.803], [-8.559, -4.36, 9.803], [-5.035, -5.232, 9.803], [-7.552, -7.848, 9.803], [-11.58, -1.453, 6.988], [-4.028, 6.395, 6.988], [-10.573, -4.942, 6.988], [-6.545, 3.779, 6.988], [-3.021, 2.907, 6.988], [-9.566, -8.43, 6.988], [-9.063, 1.163, 6.988], [-5.538, 0.291, 6.988], [-2.014, -0.581, 6.988], [-12.587, 2.035, 6.988], [-8.056, -2.326, 6.988], [-4.531, -3.198, 6.988], [-5.035, 9.883, 6.988], [-7.049, -5.814, 6.988], [-7.552, 7.267, 6.988], [-10.07, 4.651, 6.988]]}}, {"contact_thickness": "5 planes", "contact_strains": [-0.0103, -0.0103], "area_A2": 182.65, "weight": 0.5, "values": {"electron_barrier_eV": 0.391, "hole_barrier_eV": 1.146, "work_function_of_slab_underside_eV": 3.377, "vacuum_level_change_on_adding_sheet_eV": 1.935, "rigid_work_of_separation_J_per_m2": 5.532, "spacing_between_outer_planes_A": 1.926}, "largest_force_eV_per_A": 0.034, "structure_from_learned_potential": {"cell_A": [[-4.028, 13.953, 0.0], [-10.07, -10.465, 0.0], [0.0, 0.0, 36.035]], "symbols": ["Se", "In", "Se", "In", "Se", "Se", "In", "Se", "In", "Se", "Se", "In", "Se", "In", "Se", "Se", "In", "Se", "In", "Se", "Se", "In", "Se", "In", "Se", "Se", "In", "Se", "In", "Se", "Se", "In", "Se", "In", "Se", "Se", "In", "Se", "In", "Se", "Se", "In", "Se", "In", "Se", "Se", "In", "Se", "In", "Se", "Se", "In", "Se", "In", "Se", "Se", "In", "Se", "In", "Se", "Se", "In", "Se", "In", "Se", "Y", "Y", "Y", "Y", "Y", "Y", "Y", "Y", "Y", "Y", "Y", "Y", "Y", "Y", "Y", "Y", "Y", "Y", "Y", "Y", "Y", "Y", "Y", "Y", "Y", "Y", "Y", "Y", "Y", "Y", "Y", "Y", "Y", "Y", "Y", "Y", "Y", "Y", "Y", "Y", "Y", "Y", "Y", "Y", "Y", "Y", "Y", "Y", "Y", "Y", "Y", "Y", "Y", "Y", "Y", "Y", "Y", "Y", "Y", "Y", "Y", "Y", "Y", "Y", "Y", "Y", "Y", "Y", "Y", "Y", "Y", "Y", "Y", "Y", "Y", "Y", "Y", "Y", "Y", "Y"], "positions_A": [[-13.4, -1.943, 20.264], [-15.32, 0.763, 23.08], [-13.612, 2.26, 24.633], [-11.836, 0.851, 26.463], [-13.762, -0.505, 27.697], [-16.093, 2.59, 20.389], [-17.546, 4.184, 23.137], [-16.195, 5.32, 25.478], [-13.883, 4.221, 26.644], [-15.543, 2.834, 28.358], [-17.292, 6.5, 20.356], [-18.266, 8.302, 22.185], [-18.468, 8.336, 25.688], [-15.958, 7.484, 27.102], [-17.654, 6.357, 28.973], [-12.256, 1.704, 20.205], [-11.922, 3.827, 23.082], [-11.958, 5.696, 25.043], [-9.618, 4.084, 26.588], [-11.72, 3.088, 27.863], [-13.316, 5.544, 20.405], [-11.981, 8.023, 23.431], [-14.232, 8.827, 24.886], [-11.662, 7.472, 27.322], [-13.829, 6.369, 28.305], [-14.555, 9.386, 20.37], [-15.952, 9.701, 23.07], [-16.697, 11.9, 24.313], [-13.786, 10.881, 26.746], [-15.947, 9.961, 28.021], [-9.759, 6.68, 20.277], [-9.353, 8.818, 21.953], [-9.922, 8.826, 25.524], [-7.536, 7.667, 27.997], [-9.617, 6.171, 28.367], [-10.803, 10.412, 20.191], [-11.041, 13.096, 22.508], [-11.83, 11.932, 25.104], [-9.986, 10.893, 27.383], [-12.065, 9.82, 28.537], [-13.536, 13.164, 21.49], [-14.176, 15.633, 22.178], [-13.849, 15.539, 24.85], [-11.824, 14.357, 26.4], [-13.945, 13.347, 27.765], [-5.863, 5.716, 20.232], [-4.929, 8.22, 22.687], [-6.298, 8.368, 25.753], [-3.861, 7.467, 26.586], [-5.46, 6.544, 29.035], [-7.111, 9.432, 20.256], [-9.477, 11.001, 23.831], [-7.273, 12.102, 24.898], [-6.017, 11.041, 27.097], [-7.841, 10.135, 28.82], [-9.825, 14.15, 20.205], [-10.11, 17.69, 23.868], [-10.179, 15.118, 24.298], [-7.498, 14.654, 27.486], [-9.774, 13.461, 28.005], [-12.619, 16.892, 20.287], [-11.864, 21.309, 23.86], [-12.474, 18.762, 24.24], [-9.589, 18.143, 27.952], [-11.745, 16.712, 27.893], [-3.008, 10.396, 18.276], [-5.511, 7.887, 18.551], [-2.021, 7.006, 18.371], [-8.074, 5.196, 18.652], [-4.524, 4.34, 18.259], [-0.949, 3.571, 18.855], [-10.51, 2.612, 18.26], [-7.077, 1.73, 18.303], [-3.522, 0.786, 18.728], [0.094, -0.069, 18.808], [-9.58, -0.84, 18.621], [-6.061, -1.746, 18.254], [-2.522, -2.65, 18.317], [-8.603, -4.318, 18.337], [-5.107, -5.199, 18.453], [-7.56, -7.833, 18.31], [-11.58, -1.453, 15.504], [-4.028, 6.395, 15.504], [-10.573, -4.942, 15.504], [-6.545, 3.779, 15.504], [-3.021, 2.907, 15.504], [-9.566, -8.43, 15.504], [-9.063, 1.163, 15.504], [-5.538, 0.291, 15.504], [-2.014, -0.581, 15.504], [-12.587, 2.035, 15.504], [-8.056, -2.326, 15.504], [-4.531, -3.198, 15.504], [-5.035, 9.883, 15.504], [-7.049, -5.814, 15.504], [-7.552, 7.267, 15.504], [-10.07, 4.651, 15.504], [-3.021, 10.465, 12.641], [-5.538, 7.848, 12.641], [-2.014, 6.976, 12.641], [-8.056, 5.232, 12.641], [-4.531, 4.36, 12.641], [-1.007, 3.488, 12.641], [-10.573, 2.616, 12.641], [-7.049, 1.744, 12.641], [-3.524, 0.872, 12.641], [0.0, 0.0, 12.641], [-9.566, -0.872, 12.641], [-6.042, -1.744, 12.641], [-2.517, -2.616, 12.641], [-8.559, -4.36, 12.641], [-5.035, -5.232, 12.641], [-7.552, -7.848, 12.641], [-11.58, -1.453, 9.754], [-4.028, 6.395, 9.754], [-10.573, -4.942, 9.754], [-6.545, 3.779, 9.754], [-3.021, 2.907, 9.754], [-9.566, -8.43, 9.754], [-9.063, 1.163, 9.754], [-5.538, 0.291, 9.754], [-2.014, -0.581, 9.754], [-12.587, 2.035, 9.754], [-8.056, -2.326, 9.754], [-4.531, -3.198, 9.754], [-5.035, 9.883, 9.754], [-7.049, -5.814, 9.754], [-7.552, 7.267, 9.754], [-10.07, 4.651, 9.754], [-3.021, 10.465, 7.0], [-5.538, 7.848, 7.0], [-2.014, 6.976, 7.0], [-8.056, 5.232, 7.0], [-4.531, 4.36, 7.0], [-1.007, 3.488, 7.0], [-10.573, 2.616, 7.0], [-7.049, 1.744, 7.0], [-3.524, 0.872, 7.0], [0.0, 0.0, 7.0], [-9.566, -0.872, 7.0], [-6.042, -1.744, 7.0], [-2.517, -2.616, 7.0], [-8.559, -4.36, 7.0], [-5.035, -5.232, 7.0], [-7.552, -7.848, 7.0]]}, "structure_after_dft": {"cell_A": [[-4.028, 13.953, 0.0], [-10.07, -10.465, 0.0], [0.0, 0.0, 36.035]], "symbols": ["Se", "In", "Se", "In", "Se", "Se", "In", "Se", "In", "Se", "Se", "In", "Se", "In", "Se", "Se", "In", "Se", "In", "Se", "Se", "In", "Se", "In", "Se", "Se", "In", "Se", "In", "Se", "Se", "In", "Se", "In", "Se", "Se", "In", "Se", "In", "Se", "Se", "In", "Se", "In", "Se", "Se", "In", "Se", "In", "Se", "Se", "In", "Se", "In", "Se", "Se", "In", "Se", "In", "Se", "Se", "In", "Se", "In", "Se", "Y", "Y", "Y", "Y", "Y", "Y", "Y", "Y", "Y", "Y", "Y", "Y", "Y", "Y", "Y", "Y", "Y", "Y", "Y", "Y", "Y", "Y", "Y", "Y", "Y", "Y", "Y", "Y", "Y", "Y", "Y", "Y", "Y", "Y", "Y", "Y", "Y", "Y", "Y", "Y", "Y", "Y", "Y", "Y", "Y", "Y", "Y", "Y", "Y", "Y", "Y", "Y", "Y", "Y", "Y", "Y", "Y", "Y", "Y", "Y", "Y", "Y", "Y", "Y", "Y", "Y", "Y", "Y", "Y", "Y", "Y", "Y", "Y", "Y", "Y", "Y", "Y", "Y", "Y", "Y"], "positions_A": [[-13.294, -1.964, 20.27], [-15.379, 0.93, 23.024], [-13.632, 2.43, 24.431], [-11.743, 1.019, 26.438], [-13.73, -0.273, 27.584], [-16.072, 2.528, 20.461], [-17.525, 4.305, 23.126], [-16.147, 5.547, 25.375], [-13.853, 4.395, 26.497], [-15.506, 3.049, 28.224], [-17.274, 6.582, 20.364], [-18.23, 8.424, 22.223], [-18.376, 8.58, 25.583], [-15.897, 7.744, 26.977], [-17.587, 6.622, 28.867], [-12.283, 1.65, 20.193], [-11.949, 3.948, 22.908], [-11.919, 5.682, 24.873], [-9.635, 4.321, 26.43], [-11.708, 3.288, 27.756], [-13.243, 5.488, 20.537], [-11.929, 8.12, 23.675], [-14.149, 9.01, 24.875], [-11.566, 7.872, 27.557], [-13.746, 6.606, 28.13], [-14.495, 9.451, 20.41], [-15.893, 9.802, 23.065], [-16.552, 12.058, 24.274], [-13.716, 11.187, 26.912], [-15.916, 10.208, 27.952], [-9.736, 6.629, 20.312], [-9.538, 8.665, 22.186], [-9.998, 8.916, 25.651], [-7.614, 7.87, 27.759], [-9.596, 6.314, 28.351], [-10.814, 10.45, 20.239], [-11.073, 13.23, 22.552], [-11.798, 12.095, 25.233], [-10.007, 11.163, 27.288], [-11.991, 10.195, 28.738], [-13.568, 13.307, 21.565], [-14.199, 15.805, 22.162], [-13.793, 15.702, 24.816], [-11.776, 14.596, 26.474], [-13.893, 13.66, 27.895], [-5.894, 5.693, 20.257], [-4.661, 8.554, 22.69], [-6.334, 8.595, 25.566], [-3.911, 7.696, 26.536], [-5.472, 6.828, 28.839], [-7.061, 9.471, 20.27], [-9.444, 11.105, 23.662], [-7.274, 12.263, 24.807], [-6.005, 11.234, 26.992], [-7.843, 10.328, 28.67], [-9.83, 14.159, 20.198], [-10.082, 17.769, 23.857], [-10.123, 15.232, 24.326], [-7.458, 14.908, 27.39], [-9.695, 13.713, 28.009], [-12.583, 16.92, 20.293], [-11.303, 21.342, 23.339], [-12.348, 18.985, 24.136], [-9.533, 18.385, 27.835], [-11.724, 17.014, 27.808], [-2.999, 10.371, 18.23], [-5.49, 7.894, 18.614], [-1.995, 6.962, 18.322], [-8.071, 5.203, 18.604], [-4.542, 4.355, 18.26], [-0.872, 3.586, 18.979], [-10.494, 2.588, 18.28], [-7.079, 1.726, 18.288], [-3.496, 0.791, 18.842], [0.105, -0.081, 18.877], [-9.576, -0.876, 18.702], [-6.059, -1.76, 18.251], [-2.508, -2.65, 18.299], [-8.571, -4.312, 18.324], [-5.109, -5.185, 18.569], [-7.543, -7.867, 18.344], [-11.58, -1.453, 15.522], [-4.028, 6.395, 15.522], [-10.573, -4.942, 15.522], [-6.545, 3.779, 15.522], [-3.021, 2.907, 15.522], [-9.566, -8.43, 15.522], [-9.063, 1.163, 15.522], [-5.538, 0.291, 15.522], [-2.014, -0.581, 15.522], [-12.587, 2.035, 15.522], [-8.056, -2.326, 15.522], [-4.531, -3.198, 15.522], [-5.035, 9.883, 15.522], [-7.049, -5.814, 15.522], [-7.552, 7.267, 15.522], [-10.07, 4.651, 15.522], [-3.021, 10.465, 12.686], [-5.538, 7.848, 12.686], [-2.014, 6.976, 12.686], [-8.056, 5.232, 12.686], [-4.531, 4.36, 12.686], [-1.007, 3.488, 12.686], [-10.573, 2.616, 12.686], [-7.049, 1.744, 12.686], [-3.524, 0.872, 12.686], [0.0, 0.0, 12.686], [-9.566, -0.872, 12.686], [-6.042, -1.744, 12.686], [-2.517, -2.616, 12.686], [-8.559, -4.36, 12.686], [-5.035, -5.232, 12.686], [-7.552, -7.848, 12.686], [-11.58, -1.453, 9.812], [-4.028, 6.395, 9.812], [-10.573, -4.942, 9.812], [-6.545, 3.779, 9.812], [-3.021, 2.907, 9.812], [-9.566, -8.43, 9.812], [-9.063, 1.163, 9.812], [-5.538, 0.291, 9.812], [-2.014, -0.581, 9.812], [-12.587, 2.035, 9.812], [-8.056, -2.326, 9.812], [-4.531, -3.198, 9.812], [-5.035, 9.883, 9.812], [-7.049, -5.814, 9.812], [-7.552, 7.267, 9.812], [-10.07, 4.651, 9.812], [-3.021, 10.465, 7.001], [-5.538, 7.848, 7.001], [-2.014, 6.976, 7.001], [-8.056, 5.232, 7.001], [-4.531, 4.36, 7.001], [-1.007, 3.488, 7.001], [-10.573, 2.616, 7.001], [-7.049, 1.744, 7.001], [-3.524, 0.872, 7.001], [0.0, 0.0, 7.001], [-9.566, -0.872, 7.001], [-6.042, -1.744, 7.001], [-2.517, -2.616, 7.001], [-8.559, -4.36, 7.001], [-5.035, -5.232, 7.001], [-7.552, -7.848, 7.001]]}}], "notes_on_the_results": {"notes": ["in the first cell, the contact's top atoms have rearranged, by up to 0.58 Å over the learned potential's relaxation and DFT's, while the slab's underside was held flat, so the barriers and the step in the vacuum level include any change that this makes in the contact", "in the first cell, the atoms of the sheet's lowest plane lie from 1.70 to 3.00 Å over the contact's top plane, and the barriers are means over places that differ by up to 0.45 eV", "in the second cell, the contact's top atoms have rearranged, by up to 0.52 Å over the learned potential's relaxation and DFT's, while the slab's underside was held flat, so the barriers and the step in the vacuum level include any change that this makes in the contact", "in the second cell, the atoms of the sheet's lowest plane lie from 1.71 to 3.08 Å over the contact's top plane, and the barriers are means over places that differ by up to 0.40 eV", "the sheet is polar, so its ionisation energy and affinity are those of the side that faces the contact; on the free sheet's far side the vacuum level differs from that side's by +1.36 eV, in r²SCAN", "a bond in the sheet has changed by over 10%, so the barriers only say where the free sheet's edges would lie"]}, "run_times": ["starting structure from the learned potential PET-MAD, 2 runs (129 to 145 atoms): 150 to 173 s each on 16 vCPUs (AMD EPYC).", "r²SCAN+rVV10 relaxation in our DFT code, 3 runs (129 to 145 atoms): 1,405 to 5,498 s each on 60 vCPUs (AMD EPYC, Intel Xeon).", "r²SCAN+rVV10 single point in our DFT code, 2 runs (129 to 145 atoms): 223 to 225 s each on 60 vCPUs (AMD EPYC, Intel Xeon).", "r²SCAN+rVV10 single points on the whole and its two parts in our DFT code, 2 runs (129 to 145 atoms): 396 to 796 s each on 60 vCPUs (AMD EPYC)."]}